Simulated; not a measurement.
{"formula": "V2O5", "space_group": "C2/m", "property": "Bader charges", "method": {"name": "r²SCAN+rVV10, with Bader's analysis of the density", "program": "our DFT code", "known_error": "In our tests on over 100 crystals, our DFT code's and VASP's mean charges of an element differed by 0.01 e in the median, and by about 0.3 e at most, in perchlorates, where our DFT code's match a calculation with all the electrons."}, "notes": ["Sites are numbered by element in the order of the structure's list, and are given only where an element's atoms differ by 0.05 e or more.", "A Bader charge is not an oxidation state: in a salt it's usually smaller, and in an alloy it also counts how the atoms share the space.", "Our own script averages the atoms' charges, and gives any maximum of the density on a bond between two like atoms of a non-metal or metalloid to those atoms.", "The remaining notes are on the crystal's structure and ground state.", "The gap in r²SCAN+rVV10 is typically 20 to 30% too narrow, by our tests."], "caution": "The crystal's structure or ground state is in some doubt; see the notes after the results.", "structure": {"cell": {"a": 11.509, "b": 3.539, "c": 4.241, "beta": 90.38}, "sites": [["V", "4i", 0.1483, 0, 0.1091], ["O", "2a", 0, 0, 0], ["O", "4i", 0.1467, 0, 0.4811], ["O", "4i", 0.3186, 0, 0.9988]], "relaxed_in": "r²SCAN+rVV10", "starting_structure": "a calculated one from the Alexandria database"}, "values": {"mean_charges_e": {"V": 2.32, "O": -0.93}, "charges_of_unlike_sites_e": {"O1": -0.98, "O2": -0.74, "O3": -1.09}, "mean_basin_volumes_Å3": {"V": 6.8, "O": 14.3}}, "ground_state": {"method": "r²SCAN+rVV10", "program": "our DFT code", "energy_above_hull_meV_per_atom": 15, "magnetic_order": "none"}, "notes_on_the_results": {"notes": ["The remaining notes are on the crystal's structure and ground state.", "The crystal's relaxation moved far from the starting structure.", "The crystal's relaxation began in space group P-1 with 14 atoms in the primitive cell, and ended within 0.03 Å of the higher symmetry of space group C2/m.", "The crystal lies 15 meV per atom above another structure of this formula, one from our own calculations in space group P4/n."]}, "run_times": {"this_property": ["Our DFT code, r²SCAN+rVV10 single point with Bader charges (7 atoms, 480 k-points): 19 s on 4 vCPUs (AMD EPYC)."]}}